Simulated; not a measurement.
{"formula": "YSc4Cu5", "space_group": "P4/mmm", "property": "Bader charges", "method": {"name": "r²SCAN, with Bader's analysis of the density", "program": "our DFT code", "known_error": "In our tests on over 100 crystals, our DFT code's and VASP's mean charges of an element differed by 0.01 e in the median, and by about 0.3 e at most, in perchlorates, where our DFT code's match a calculation with all the electrons."}, "notes": ["A Bader charge is not an oxidation state: in a salt it's usually smaller, and in an alloy it also counts how the atoms share the space.", "Our own script averages the atoms' charges, and gives any maximum of the density on a bond between two like atoms of a non-metal or metalloid to those atoms.", "Electrons between the atoms, as in an electride, count as an atom's unless the density has a maximum there."], "values": {"mean_charges_e": {"Y": 1.47, "Sc": 1.49, "Cu": -1.49}, "mean_basin_volumes_Å3": {"Y": 16.4, "Sc": 11.7, "Cu": 22.7}}, "structure": {"cell": {"a": 3.283, "c": 16.383}, "sites": [["Y", "1a", 0, 0, 0], ["Sc", "2g", 0, 0, 0.2078], ["Sc", "2g", 0, 0, 0.4027], ["Cu", "1d", 0.5, 0.5, 0.5], ["Cu", "2h", 0.5, 0.5, 0.1165], ["Cu", "2h", 0.5, 0.5, 0.3039]], "relaxed_in": "r²SCAN", "starting_structure": "a calculated one from the Alexandria database"}, "ground_state": {"method": "r²SCAN", "program": "our DFT code", "energy_above_hull_meV_per_atom": 12, "magnetic_order": "none"}, "run_times": {"this_property": ["Our DFT code, r²SCAN single point with Bader charges (10 atoms, 484 k-points): 30 s on 4 vCPUs (AMD EPYC)."]}}